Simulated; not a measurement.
{"formula": "V2Rh9Ir", "space_group": "P4/mmm", "property": "relaxed structure and formation energy", "method": {"name": "r²SCAN", "program": "dft", "known_error": "On alloys and other crystals with few anions or none in our tests, it missed measured formation enthalpies by 0.05 eV per atom and volumes by 1.5% on average. Its competing phases and elements may have used any of our builds. Put on one zero, their energies agreed within 0.13 meV per atom in nine of ten, but about one magnetic run in fifty ended in another state."}, "notes": ["A learned potential took the relaxation's first steps, and DFT finished it. No distortion of lower symmetry was looked for, except any that an order of spins or orbitals brings, so the crystal may be unstable against one.", "The values with spin–orbit coupling rest on a further run, with no atom moved. All the others leave it out.", "The hull is built from a list of measured and predicted phases of these elements, in the same method. Most of those were relaxed by a learned potential and then loosely by DFT, which in a few left the potential's cell as it was.", "In our tests the cohesive energies of 22 transition metals missed by 0.4 eV per atom on average, and a compound carries its elements' errors in proportion.", "The states at the Fermi level are averaged over about 0.1 eV.", "A label such as Rh1 counts that element's sites, in the structure's order.", "The formation energy is relative to bcc V, fcc Rh and fcc Ir.", "Our list of phases has no other structure of this formula, so none was compared."], "values": {"formation_energy_eV_per_atom": -0.262, "energy_above_hull_meV_per_atom": 42, "cohesive_energy_eV_per_atom": 5.71, "band_gap_eV": 0.0, "states_at_fermi_level_per_eV_per_atom": 0.97, "unenhanced_sommerfeld_coefficient_mJ_per_K2_per_mol_of_atoms": 2.28, "density_g_per_cm3": 12.43, "volume_Å3_per_atom": 13.58, "magnetic_order": "none", "formation_energy_with_spin_orbit_eV_per_atom": -0.267, "band_gap_with_spin_orbit_eV": 0.0, "states_at_fermi_level_with_spin_orbit_per_eV_per_atom": 0.88, "dimensions_of_bonding": 3, "is_polar": false, "nearest_neighbours_Å": {"Rh–Rh": 2.66, "V–Rh": 2.66, "Rh–Ir": 2.68}, "neighbours": {"V": "12 Rh (4 at 2.66, 4 at 2.67 and 4 at 2.68 Å) [cuboctahedron]", "Rh1": "4 Ir at 2.68 Å and 8 Rh at 2.71 Å [cuboctahedron]", "Rh2": "4 V at 2.67 Å and 8 Rh (4 at 2.67 and 4 at 2.68 Å) [cuboctahedron]", "Rh3": "8 Rh (4 at 2.66 and 4 at 2.67 Å) and 4 V at 2.68 Å [cuboctahedron]", "Rh4": "8 Rh (2 at 2.66, 4 at 2.68 and 2 at 2.71 Å), 2 V at 2.66 Å and 2 Ir at 2.71 Å [cuboctahedron]", "Ir": "12 Rh (4 at 2.68 and 8 at 2.71 Å) [cuboctahedron]"}, "shortest_distances_of_other_pairs_Å": {"V–V": 3.76, "Ir–Ir": 3.79, "V–Ir": 3.81}, "lowest_mixture_of_other_formulas": [{"formula": "VRh5", "space_group": "Cmmm", "share_of_atoms": 0.833, "formation_energy_eV_per_atom": -0.291, "structure_is_from": "OQMD"}, {"formula": "VIr3", "space_group": "P6_3/mmc", "share_of_atoms": 0.111, "formation_energy_eV_per_atom": -0.554, "structure_is_from": "the Materials Project"}, {"formula": "Rh", "share_of_atoms": 0.056}], "energy_above_that_mixture_meV_per_atom": 42}, "structure": {"cell": {"a": 3.785, "c": 11.377}, "sites": [["V", "2g", 0, 0, 0.335], ["Rh", "1c", 0.5, 0.5, 0], ["Rh", "2e", 0, 0.5, 0.5], ["Rh", "2h", 0.5, 0.5, 0.3346], ["Rh", "4i", 0, 0.5, 0.1703], ["Ir", "1a", 0, 0, 0]], "relaxed_in": "r²SCAN", "before_relaxation": {"source": "a calculated one from the Alexandria database", "space_group": "P4/mmm", "cell": {"a": 3.824, "c": 11.479}, "sites": [["V", "2g", 0, 0, 0.3353], ["Rh", "1c", 0.5, 0.5, 0], ["Rh", "2e", 0, 0.5, 0.5], ["Rh", "2h", 0.5, 0.5, 0.3342], ["Rh", "4i", 0, 0.5, 0.17], ["Ir", "1a", 0, 0, 0]]}}, "notes_on_the_results": {"notes": ["The VIr₃ in the mixture lies 19 meV per atom below a measured form, which is in space group Pm-3m (COD 1538096).", "No lower state came from starting with parallel or opposed spins."]}, "run_times": {"relaxation_and_ground_state": ["The learned potential PET-OMat, first guess at the structure, which DFT may not use (12 atoms): 7 s on 4 vCPUs (Intel Xeon).", "r²SCAN single point, 18 runs (12 atoms): from 10 s (196 k-points, light settings) to 54 s (243 k-points, spin-polarised, light settings) on 4 vCPUs, summing to 7.2 min.", "r²SCAN single point, 3 runs (24 atoms, spin-polarised, light settings): from 13 s (100 k-points) to 18 s (128 k-points) on 16 vCPUs, summing to 48 s.", "r²SCAN relaxation, 2 runs (12 atoms): 10 s (256 k-points, 5 steps) and 13 s (486 k-points, 4 steps) on 16 vCPUs (AMD EPYC).", "r²SCAN single point with band energies (12 atoms, 288 k-points, bands at 126 k-points): 10 s on 16 vCPUs (AMD EPYC).", "r²SCAN single point with density of states (12 atoms, 128 k-points, 1,024-point k-mesh for the density of states): 22 s on 4 vCPUs (Intel Xeon).", "r²SCAN+SOC single point with density of states (12 atoms, 128 k-points, 1,024-point k-mesh for the density of states): 31 s on 16 vCPUs (AMD EPYC).", "Together these used 61 vCPU-minutes."]}}